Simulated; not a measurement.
{"formula": "InSbSe", "space_group": "Cm", "property": "Raman spectrum", "method": {"name": "harmonic modes at Γ, from force constants by displacements in r²SCAN+rVV10, and Born charges and Raman tensors by perturbation theory in r²SCAN, with Placzek's formula for a powder's areas at 532 nm and 300 K, off resonance", "program": "The DFT code, with our own scripts for the modes, their symmetries and their areas", "known_error": "In our tests on 40 insulators, half of 110 measured Raman lines were met within 1.4%, and nine in ten within 7%; the line of largest area was the one that is measured strongest in 8 of 10 crystals (whose spectra we took from memory), and no efficiency was set against a measured one."}, "notes": ["Strongest means of largest area. Widths aren't calculated, and a narrow line may stand taller.", "Only a few kinds of bond are examined in naming a mode's motion, so it may also stretch others.", "Stability away from Γ wasn't calculated.", "The values leave out spin–orbit coupling.", "The remaining notes are on the crystal's structure and ground state.", "The gap in r²SCAN+rVV10 is typically 20 to 30% too narrow, by our tests."], "caution": "Some of these results are doubtful; see the notes after them.", "values": {"lines_allowed_by_symmetry": 15, "strongest_line_cm-1": 129, "strongest_line_percent_of_area": 74, "strongest_line_efficiency_1e-9_per_cm_per_sr": 15000, "total_efficiency_1e-9_per_cm_per_sr": 20000, "lines": [{"frequency_cm-1": 34, "symmetry": "A′", "area_percent_of_strongest": null, "kinetic_energy_and_motion": "Sb 49%, In 34%, Se 18%"}, {"frequency_cm-1": 46, "symmetry": "A″", "area_percent_of_strongest": null, "kinetic_energy_and_motion": "Sb 61%, In 25%"}, {"frequency_cm-1": 59, "symmetry": "A″", "area_percent_of_strongest": 1, "kinetic_energy_and_motion": "In 66%, Se 33%"}, {"frequency_cm-1": 71, "symmetry": "A′", "area_percent_of_strongest": 5, "kinetic_energy_and_motion": "Sb 47%, In 39%"}, {"frequency_cm-1": 86, "symmetry": "A′", "area_percent_of_strongest": 6, "kinetic_energy_and_motion": "Se 53%, In 46%"}, {"frequency_cm-1": 129, "symmetry": "A′", "area_percent_of_strongest": 100, "kinetic_energy_and_motion": "Sb 52%, Se 42%"}, {"frequency_cm-1": 148, "symmetry": "A′", "area_percent_of_strongest": 9, "kinetic_energy_and_motion": "Sb 49%, Se 41%"}, {"frequency_cm-1": 162, "symmetry": "A″", "area_percent_of_strongest": "<1", "kinetic_energy_and_motion": "Sb 98%"}, {"frequency_cm-1": 168, "symmetry": "A′", "area_percent_of_strongest": 1, "kinetic_energy_and_motion": "Se 51%, In 42%; stretches In–Se"}, {"frequency_cm-1": 171, "symmetry": "A″", "area_percent_of_strongest": "<1", "kinetic_energy_and_motion": "Se 60%, In 39%; stretches In–Se"}, {"frequency_cm-1": 179, "symmetry": "A″", "area_percent_of_strongest": "<1", "kinetic_energy_and_motion": "Se 66%, In 33%; stretches In–Se"}, {"frequency_cm-1": 183, "symmetry": "A′", "area_percent_of_strongest": 5, "kinetic_energy_and_motion": "Sb 96%"}, {"frequency_cm-1": 192, "symmetry": "A′", "area_percent_of_strongest": 3, "kinetic_energy_and_motion": "In 53%, Se 43%; stretches In–Se"}, {"frequency_cm-1": 209, "symmetry": "A′", "area_percent_of_strongest": "<1", "kinetic_energy_and_motion": "Se 50%, In 41%; stretches In–Se"}, {"frequency_cm-1": 214, "symmetry": "A′", "area_percent_of_strongest": 2, "kinetic_energy_and_motion": "In 55%, Se 35%; stretches In–Se and In–Sb"}], "optical_modes_by_where_symmetry_allows_them": {"Raman and infrared": "10A′ + 5A″"}, "mean_electronic_permittivity": 7.7}, "structure": {"cell": {"a": 15.952, "b": 4.063, "c": 6.801, "beta": 114.14}, "sites": [["In", "2a", 0, 0, 0], ["In", "2a", 0.4903, 0, 0.4518], ["Sb", "2a", 0.1882, 0, 0.2714], ["Sb", "2a", 0.6816, 0, 0.5589], ["Se", "2a", 0.4206, 0, 0.7426], ["Se", "2a", 0.8943, 0, 0.2162]], "relaxed_in": "r²SCAN+rVV10", "starting_structure": "a calculated one from the Alexandria database"}, "ground_state": {"method": "r²SCAN+rVV10", "program": "dft", "energy_above_hull_meV_per_atom": 29, "magnetic_order": "none"}, "notes_on_the_results": {"notes": ["Its lines under 50 cm⁻¹ aren't counted among the strongest, in the shares or in the efficiencies. They lie close to the laser's own line, and their areas go nearly as the inverse square of an unsure frequency. As calculated, and in percent of the strongest line above 50 cm⁻¹, those areas are 16 at 34 and 13 at 46 cm⁻¹.", "In the vibration at 129 cm⁻¹, with the largest move of an atom taken as 0.1 Å, the first-order changes of length include +0.01 to +0.05 Å for In–Se (2.64 to 2.65 Å long), +0.09 to +0.11 Å for In–Sb (2.81 to 2.83 Å long, and changing most at 2.83) and +0.02 Å for Sb–Sb (2.85 Å long).", "For the three strongest lines above 50 cm⁻¹, the sites with at least 15% of the kinetic energy are: Sb2 (31%), Se1 (23%), Sb1 (22%) and Se2 (19%) in the A′ line at 129 cm⁻¹; Se2 (29%), Sb1 (29%) and Sb2 (20%) in the A′ line at 148 cm⁻¹; Se1 (33%), In1 (25%), In2 (21%) and Se2 (20%) in the A′ line at 86 cm⁻¹. An element's sites are numbered in the structure's order.", "With a least direct gap of only 1.64 eV in r²SCAN+rVV10, the Raman strengths are rough, and in our test a gap of 1.2 eV gave ZnO the wrong strongest line. They grow fast as a gap narrows, so any error in the gap shows in them, and a laser of 2.33 eV that is near the real gap, or above it, gives other strengths, by resonance.", "Polar modes are given at their transverse frequencies, with only the Raman area that is scattered within about 15 cm⁻¹ of those. Their longitudinal and oblique waves scatter at other frequencies, up to 221 cm⁻¹, and are left out of the lines, the total and the shares."]}, "run_times": {"this_property": ["r²SCAN+rVV10 finite-difference Γ-point phonons with their ground state (6 atoms, 80 k-points): 59 s on 16 vCPUs (AMD EPYC).", "r²SCAN DFPT permittivity and Born charges with their ground state (6 atoms, 80 k-points, 675-point k-mesh for the density and further k-points of its own for the field's response): 1.9 min on 16 vCPUs (AMD EPYC).", "r²SCAN DFPT Raman tensors and χ⁽²⁾ with their ground state (6 atoms, 48 k-points, 768-point k-mesh for the density and further k-points of its own for the field's response): 8.4 min on 16 vCPUs (AMD EPYC).", "Together these used 3.0 vCPU-hours."]}}